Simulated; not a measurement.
{"series": "Ions by the loss of F from TiF3X, in the gas", "what_changes": "the ligand X", "about": "These values are gathered from the members' own records, and the series may have further members that aren't given here. A pair of members is compared in the methods that have both. The methods disagree on it if two put it in opposite orders, each by more than any stated margin, and it's otherwise too close to tell if one is within that margin. Signs are counted likewise. A percentage is null where the mean size is within the margin. Agreement between methods doesn't show that they're right.", "quantities": [{"quantity": "the threshold at 0 K of dissociative attachment, with the electron on what is lost, in eV", "methods_and_checks": ["A threshold is the least energy that an electron has to bring for the parts at rest, with no barrier or resonance calculated, and a negative one means that the step gives out energy. Single points in PySCF, in a triple-zeta basis with diffuse functions (quadruple zeta for CCSD(T)), on ωB97X-D3(BJ) structures, with a shared spin–orbit shift and, unless the value is vertical, zero-point energy. A member may never have been made. Each ion has the lowest form that any start reached. Other isomers weren't searched for, and may lie lower. Thresholds of attachment aren't checked against measurements."], "members": [{"member": "e⁻ + TiCpF3 → TiCpF2 + F⁻ (X = Cp)", "ωB97M-V": 1.83, "PBE0-D3(BJ)": 1.96, "r²SCAN-D4": 2.33, "B2GP-PLYP-D3(BJ)": 2.02}, {"member": "e⁻ + Ti(MeCp)F3 → Ti(MeCp)F2 + F⁻ (X = MeCp, methylcyclopentadienyl)", "ωB97M-V": 1.88, "PBE0-D3(BJ)": 2.0, "r²SCAN-D4": 2.37, "B2GP-PLYP-D3(BJ)": 2.07}, {"member": "e⁻ + TiHF3 → TiHF2 + F⁻ (X = H)", "ωB97M-V": 2.48, "PBE0-D3(BJ)": 2.6, "r²SCAN-D4": 2.93, "B2GP-PLYP-D3(BJ)": 2.58, "CCSD(T)": 2.68}, {"member": "e⁻ + TiMeF3 → TiMeF2 + F⁻ (X = Me)", "ωB97M-V": 2.56, "PBE0-D3(BJ)": 2.68, "r²SCAN-D4": 3.0, "B2GP-PLYP-D3(BJ)": 2.67, "CCSD(T)": 2.77}, {"member": "e⁻ + TiF4 → TiF3 + F⁻ (X = F)", "ωB97M-V": 2.24, "PBE0-D3(BJ)": 2.37, "r²SCAN-D4": 2.73, "B2GP-PLYP-D3(BJ)": 2.35, "CCSD(T)": 2.42}, {"member": "e⁻ + TiF3Cl → TiF2Cl + F⁻ (X = Cl)", "ωB97M-V": 2.1, "PBE0-D3(BJ)": 2.25, "r²SCAN-D4": 2.62, "B2GP-PLYP-D3(BJ)": 2.25, "CCSD(T)": 2.32}, {"member": "e⁻ + TiF3(NH2) → TiF2(NH2) + F⁻ (X = NH2, amido)", "ωB97M-V": 2.3, "PBE0-D3(BJ)": 2.42, "r²SCAN-D4": 2.73, "B2GP-PLYP-D3(BJ)": 2.43, "CCSD(T)": 2.49}, {"member": "e⁻ + TiF3(NMe2) → TiF2(NMe2) + F⁻ (X = NMe2, dimethylamido)", "ωB97M-V": 2.38, "PBE0-D3(BJ)": 2.49, "r²SCAN-D4": 2.78, "B2GP-PLYP-D3(BJ)": 2.54, "CCSD(T)": 2.6}, {"member": "e⁻ + TiF3(OH) → TiF2(OH) + F⁻ (X = OH, hydroxo)", "ωB97M-V": 2.25, "PBE0-D3(BJ)": 2.39, "r²SCAN-D4": 2.74, "B2GP-PLYP-D3(BJ)": 2.37, "CCSD(T)": 2.43}], "agreement": {"margin": 0.05, "all methods": {"on_each_member's_sign": {"agree": 9, "disagree": 0}, "on_each_pair's_order": {"agree": 28, "disagree": 0, "too_close_to_tell": 8}}, "PBE0-D3(BJ) against ωB97M-V": {"on_each_member's_sign": {"agree": 9, "disagree": 0}, "on_each_pair's_order": {"agree": 32, "disagree": 0, "too_close_to_tell": 4}, "mean_difference": 0.127, "mean_absolute_difference_as_percent_of_the_mean_size": 5.7, "mean_absolute_difference_in_changes_between_members_as_percent_of_their_mean_size": 4.7}, "r²SCAN-D4 against ωB97M-V": {"on_each_member's_sign": {"agree": 9, "disagree": 0}, "on_each_pair's_order": {"agree": 29, "disagree": 0, "too_close_to_tell": 7}, "mean_difference": 0.468, "mean_absolute_difference_as_percent_of_the_mean_size": 21.0, "mean_absolute_difference_in_changes_between_members_as_percent_of_their_mean_size": 15.5}, "B2GP-PLYP-D3(BJ) against ωB97M-V": {"on_each_member's_sign": {"agree": 9, "disagree": 0}, "on_each_pair's_order": {"agree": 32, "disagree": 0, "too_close_to_tell": 4}, "mean_difference": 0.14, "mean_absolute_difference_as_percent_of_the_mean_size": 6.3, "mean_absolute_difference_in_changes_between_members_as_percent_of_their_mean_size": 13.7}, "CCSD(T) against ωB97M-V": {"on_each_member's_sign": {"agree": 7, "disagree": 0}, "on_each_pair's_order": {"agree": 19, "disagree": 0, "too_close_to_tell": 2}, "mean_difference": 0.2, "mean_absolute_difference_as_percent_of_the_mean_size": 8.6, "mean_absolute_difference_in_changes_between_members_as_percent_of_their_mean_size": 11.1}}}, {"quantity": "the threshold at 0 K of dissociative ionisation, in eV", "methods_and_checks": ["A threshold is the least energy that an electron has to bring for the parts at rest, with no barrier or resonance calculated, and a negative one means that the step gives out energy. Single points in PySCF, in a triple-zeta basis with diffuse functions (quadruple zeta for CCSD(T)), on ωB97X-D3(BJ) structures, with a shared spin–orbit shift and, unless the value is vertical, zero-point energy. A member may never have been made. Each ion has the lowest form that any start reached. Other isomers weren't searched for, and may lie lower. The check that follows covers only the members that are marked as within it. On 16 measured thresholds of dissociative ionisation (of halomethanes, three hydrides and three carbonyls), ωB97M-V is off by a mean of 0.25 eV (2.1%), which passes the limit of 3% that was set beforehand, as do its trends."], "members": [{"member": "e⁻ + TiCpF3 → TiCpF2⁺ + F + 2 e⁻ (X = Cp)", "ωB97M-V": 13.0, "PBE0-D3(BJ)": 12.9, "r²SCAN-D4": 13.14, "B2GP-PLYP-D3(BJ)": 13.0}, {"member": "e⁻ + Ti(MeCp)F3 → Ti(MeCp)F2⁺ + F + 2 e⁻ (X = MeCp, methylcyclopentadienyl)", "ωB97M-V": 12.88, "PBE0-D3(BJ)": 12.76, "r²SCAN-D4": 13.0, "B2GP-PLYP-D3(BJ)": 12.87}, {"member": "e⁻ + TiHF3 → TiHF2⁺ + F + 2 e⁻ (X = H)", "ωB97M-V": 14.86, "PBE0-D3(BJ)": 14.8, "r²SCAN-D4": 14.94, "B2GP-PLYP-D3(BJ)": 14.93, "CCSD(T)": 14.99}, {"member": "e⁻ + TiMeF3 → TiMeF2⁺ + F + 2 e⁻ (X = Me)", "ωB97M-V": 14.33, "PBE0-D3(BJ)": 14.23, "r²SCAN-D4": 14.35, "B2GP-PLYP-D3(BJ)": 14.39, "CCSD(T)": 14.47}, {"member": "e⁻ + TiF4 → TiF3⁺ + F + 2 e⁻ (X = F)", "ωB97M-V": 15.04, "PBE0-D3(BJ)": 14.96, "r²SCAN-D4": 15.06, "B2GP-PLYP-D3(BJ)": 15.06, "CCSD(T)": 15.17}, {"member": "e⁻ + TiF3Cl → TiF2Cl⁺ + F + 2 e⁻ (X = Cl)", "ωB97M-V": 14.83, "PBE0-D3(BJ)": 14.72, "r²SCAN-D4": 14.83, "B2GP-PLYP-D3(BJ)": 14.8, "CCSD(T)": 14.91}, {"member": "e⁻ + TiF3(NH2) → TiF2(NH2)⁺ + F + 2 e⁻ (X = NH2, amido)", "ωB97M-V": 13.85, "PBE0-D3(BJ)": 13.76, "r²SCAN-D4": 13.9, "B2GP-PLYP-D3(BJ)": 13.83, "CCSD(T)": 13.94}, {"member": "e⁻ + TiF3(NMe2) → TiF2(NMe2)⁺ + F + 2 e⁻ (X = NMe2, dimethylamido)", "ωB97M-V": 13.31, "PBE0-D3(BJ)": 13.19, "r²SCAN-D4": 13.34, "B2GP-PLYP-D3(BJ)": 13.22, "CCSD(T)": 13.35}, {"member": "e⁻ + TiF3(OH) → TiF2(OH)⁺ + F + 2 e⁻ (X = OH, hydroxo)", "ωB97M-V": 14.31, "PBE0-D3(BJ)": 14.22, "r²SCAN-D4": 14.35, "B2GP-PLYP-D3(BJ)": 14.31, "CCSD(T)": 14.42}], "agreement": {"margin": 0.05, "all methods": {"on_each_member's_sign": {"agree": 9, "disagree": 0}, "on_each_pair's_order": {"agree": 34, "disagree": 0, "too_close_to_tell": 2}}, "PBE0-D3(BJ) against ωB97M-V": {"on_each_member's_sign": {"agree": 9, "disagree": 0}, "on_each_pair's_order": {"agree": 34, "disagree": 0, "too_close_to_tell": 2}, "mean_difference": -0.0967, "mean_absolute_difference_as_percent_of_the_mean_size": 0.7, "mean_absolute_difference_in_changes_between_members_as_percent_of_their_mean_size": 2.3}, "r²SCAN-D4 against ωB97M-V": {"on_each_member's_sign": {"agree": 9, "disagree": 0}, "on_each_pair's_order": {"agree": 34, "disagree": 0, "too_close_to_tell": 2}, "mean_difference": 0.0556, "mean_absolute_difference_as_percent_of_the_mean_size": 0.4, "mean_absolute_difference_in_changes_between_members_as_percent_of_their_mean_size": 5.6}, "B2GP-PLYP-D3(BJ) against ωB97M-V": {"on_each_member's_sign": {"agree": 9, "disagree": 0}, "on_each_pair's_order": {"agree": 34, "disagree": 0, "too_close_to_tell": 2}, "mean_difference": 0.0, "mean_absolute_difference_as_percent_of_the_mean_size": 0.2, "mean_absolute_difference_in_changes_between_members_as_percent_of_their_mean_size": 5.6}, "CCSD(T) against ωB97M-V": {"on_each_member's_sign": {"agree": 7, "disagree": 0}, "on_each_pair's_order": {"agree": 19, "disagree": 0, "too_close_to_tell": 2}, "mean_difference": 0.103, "mean_absolute_difference_as_percent_of_the_mean_size": 0.7, "mean_absolute_difference_in_changes_between_members_as_percent_of_their_mean_size": 5.7}}}, {"quantity": "the threshold at 0 K of dissociative attachment, with the electron on what remains, in eV", "methods_and_checks": ["A threshold is the least energy that an electron has to bring for the parts at rest, with no barrier or resonance calculated, and a negative one means that the step gives out energy. Single points in PySCF, in a triple-zeta basis with diffuse functions (quadruple zeta for CCSD(T)), on ωB97X-D3(BJ) structures, with a shared spin–orbit shift and, unless the value is vertical, zero-point energy. A member may never have been made. Each ion has the lowest form that any start reached. Other isomers weren't searched for, and may lie lower. Thresholds of attachment aren't checked against measurements."], "members": [{"member": "e⁻ + TiCpF3 → TiCpF2⁻ + F (X = Cp)", "note": "The singlet of TiCpF2⁻ lies too close to its triplet to be sure of its spin.", "ωB97M-V": 4.57, "PBE0-D3(BJ)": 4.61, "r²SCAN-D4": 5.08, "B2GP-PLYP-D3(BJ)": 4.89}, {"member": "e⁻ + Ti(MeCp)F3 → Ti(MeCp)F2⁻ + F (X = MeCp, methylcyclopentadienyl)", "note": "The singlet of Ti(MeCp)F2⁻ lies too close to its triplet to be sure of its spin.", "ωB97M-V": 4.63, "PBE0-D3(BJ)": 4.67, "r²SCAN-D4": 5.14, "B2GP-PLYP-D3(BJ)": 4.97}, {"member": "e⁻ + TiHF3 → TiHF2⁻ + F (X = H)", "ωB97M-V": 4.68, "PBE0-D3(BJ)": 4.67, "r²SCAN-D4": 5.16, "B2GP-PLYP-D3(BJ)": 4.87, "CCSD(T)": 4.96}, {"member": "e⁻ + TiMeF3 → TiMeF2⁻ + F (X = Me)", "note": "The singlet of TiMeF2⁻ lies too close to its triplet to be sure of its spin.", "ωB97M-V": 5.05, "PBE0-D3(BJ)": 5.04, "r²SCAN-D4": 5.56, "B2GP-PLYP-D3(BJ)": 5.22, "CCSD(T)": 5.31}, {"member": "e⁻ + TiF4 → TiF3⁻ + F (X = F)", "note": "In the reference determinant of CCSD(T), TiF3⁻ is a mixture of spins (⟨S²⟩ is 0.57, against 0.00 for a pure singlet), which makes CCSD(T) less sure.", "ωB97M-V": 4.51, "PBE0-D3(BJ)": 4.7, "r²SCAN-D4": 5.16, "B2GP-PLYP-D3(BJ)": 4.79, "CCSD(T)": 4.78}, {"member": "e⁻ + TiF3Cl → TiF2Cl⁻ + F (X = Cl)", "note": "CCSD(T) is unsure, since its triples move it by 0.73 eV for this value. The singlet of TiF2Cl⁻ lies too close to its triplet to be sure of its spin.", "ωB97M-V": 3.98, "PBE0-D3(BJ)": 4.06, "r²SCAN-D4": 4.67, "B2GP-PLYP-D3(BJ)": 4.23, "CCSD(T)": 4.33}, {"member": "e⁻ + TiF3(NH2) → TiF2(NH2)⁻ + F (X = NH2, amido)", "note": "The methods disagree on the spin of TiF2(NH2)⁻: the triplet is lower in PBE0-D3(BJ) and B2GP-PLYP-D3(BJ), by up to 0.12 eV. The relaxed TiF2(NH2)⁻ is taken as the singlet in every method. In ωB97M-V, TiF2(NH2)⁻ is a mixture of spins (⟨S²⟩ is 0.35, against 0.00 for a pure singlet), and no energy is corrected for that.", "ωB97M-V": 5.1, "PBE0-D3(BJ)": 5.23, "r²SCAN-D4": 5.61, "B2GP-PLYP-D3(BJ)": 5.39, "CCSD(T)": 5.36}, {"member": "e⁻ + TiF3(NMe2) → TiF2(NMe2)⁻ + F (X = NMe2, dimethylamido)", "note": "The methods disagree on the spin of TiF2(NMe2)⁻: in CCSD(T) the singlet, at the neutral's structure, is 0.12 eV below the relaxed triplet that is given, in electronic energy. CCSD(T) is unsure, since its triples move it by 0.63 eV for this value. The singlet of TiF2(NMe2)⁻ lies too close to its triplet to be sure of its spin.", "ωB97M-V": 5.21, "PBE0-D3(BJ)": 5.19, "r²SCAN-D4": 5.71, "B2GP-PLYP-D3(BJ)": 5.46, "CCSD(T)": 5.53}, {"member": "e⁻ + TiF3(OH) → TiF2(OH)⁻ + F (X = OH, hydroxo)", "note": "In the reference determinant of CCSD(T), TiF2(OH)⁻ is a mixture of spins (⟨S²⟩ is 0.56, against 0.00 for a pure singlet), which makes CCSD(T) less sure.", "ωB97M-V": 4.89, "PBE0-D3(BJ)": 5.05, "r²SCAN-D4": 5.45, "B2GP-PLYP-D3(BJ)": 5.14, "CCSD(T)": 5.13}], "agreement": {"margin": 0.05, "all methods": {"on_each_member's_sign": {"agree": 9, "disagree": 0}, "on_each_pair's_order": {"agree": 28, "disagree": 1, "too_close_to_tell": 7}}, "PBE0-D3(BJ) against ωB97M-V": {"on_each_member's_sign": {"agree": 9, "disagree": 0}, "on_each_pair's_order": {"agree": 29, "disagree": 1, "too_close_to_tell": 6}, "mean_difference": 0.0667, "mean_absolute_difference_as_percent_of_the_mean_size": 1.6, "mean_absolute_difference_in_changes_between_members_as_percent_of_their_mean_size": 21.1}, "r²SCAN-D4 against ωB97M-V": {"on_each_member's_sign": {"agree": 9, "disagree": 0}, "on_each_pair's_order": {"agree": 31, "disagree": 1, "too_close_to_tell": 4}, "mean_difference": 0.547, "mean_absolute_difference_as_percent_of_the_mean_size": 11.5, "mean_absolute_difference_in_changes_between_members_as_percent_of_their_mean_size": 17.6}, "B2GP-PLYP-D3(BJ) against ωB97M-V": {"on_each_member's_sign": {"agree": 9, "disagree": 0}, "on_each_pair's_order": {"agree": 33, "disagree": 0, "too_close_to_tell": 3}, "mean_difference": 0.26, "mean_absolute_difference_as_percent_of_the_mean_size": 5.5, "mean_absolute_difference_in_changes_between_members_as_percent_of_their_mean_size": 14.9}, "CCSD(T) against ωB97M-V": {"on_each_member's_sign": {"agree": 7, "disagree": 0}, "on_each_pair's_order": {"agree": 20, "disagree": 0, "too_close_to_tell": 1}, "mean_difference": 0.283, "mean_absolute_difference_as_percent_of_the_mean_size": 5.9, "mean_absolute_difference_in_changes_between_members_as_percent_of_their_mean_size": 9.0}}}]}